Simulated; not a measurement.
{"formula": "Ba2SrAs4", "space_group": "Fdd2", "property": "point defect", "of": {"defect": "Sn on As's site", "site": ["As", "16b", 0.0819, 0, 0.0145]}, "method": {"name": "r²SCAN+rVV10 supercell at one k-point, searched from several starting structures in PBEsol, corrected for its size, and set against HSE06's band edges", "program": "VASP 6.6.1, with our DFT code for the band edges and the permittivity, and pydefect 0.10.1 for the correction", "known_error": "Twenty-four acceptors' levels were 0.26 eV from measured ones on average, and mostly too deep; formation energies were 0.5 eV off for Schottky and Frenkel pairs, nearly all in halides, and a like calculation of neutral oxygen vacancies was 0.8 eV off."}, "caution": "Some of these results are doubtful; see the notes after them.", "structure": {"cell": {"a": 15.409, "b": 18.753, "c": 6.078}, "sites": [["Ba", "16b", -0.0008, 0.168, 0], ["Sr", "8a", 0, 0, 0.5172], ["As", "16b", 0.0819, 0, 0.0145], ["As", "16b", 0.0943, 0.3287, 0.9967]], "relaxed_in": "r²SCAN+rVV10", "starting_structure": "a calculated one, made by putting other elements into a structure from the Materials Project or the Crystallography Open Database and relaxing it with the learned potential PET-OMat"}, "values": {"host_band_gap_eV": 1.18, "stable_charges": [1, 0, -1], "transition_levels": [{"charges": "+1/0", "above_valence_band_eV": 0.15, "below_conduction_band_eV": 1.03}, {"charges": "0/-1", "above_valence_band_eV": 0.72, "below_conduction_band_eV": 0.45}], "formation_energy_with_fermi_level_at_valence_band_top_eV": {"+1": 1.16, "0": 1.31, "-1": 2.04}, "formation_energy_with_fermi_level_in_mid_gap_eV": 1.31, "growth_for_these_energies": {"favours_the_defect": "most", "chemical_potentials_from_elements_at_0_K_eV": {"Sn": -0.48, "As": -0.36}, "in_equilibrium_with": ["the phases into which the crystal would decompose, in its place", "solid Sr₃As₄ from the Materials Project", "solid SrAs from the Materials Project", "solid Sr₅Sn₂As₆ from the Materials Project"]}, "unpaired_electrons": {"+1": 0, "0": 1, "-1": 0}, "capture_of_a_carrier": {"charge_before": -1, "captures": "hole", "zero_phonon_line_eV": 0.72, "relaxation_energy_eV": 0.18, "mean_phonon_energy_meV": 18, "huang_rhys_factor": 10.1, "classical_barrier_to_nonradiative_capture_eV": 0.42, "emission_peak_if_radiative_eV": 0.55, "emission_width_at_300_K_eV": 0.23}}, "ground_state": {"method": "r²SCAN+rVV10", "program": "our DFT code", "energy_above_hull_meV_per_atom": 7, "magnetic_order": "none"}, "notes_on_the_results": {"notes": ["Charges from +1 to −1 were calculated, in a supercell of 56 atoms whose images lie 12.2 Å apart. There, at one mean-value k-point, away from Γ, VASP relaxed ten defect structures with PBEsol, and then, with r²SCAN+rVV10, the best at each charge that the defect held. A relaxation stops, often at its first step in the second functional, once it is predicted to gain under 4 meV more in the first or 8 meV in the second, and that gain is counted. One that runs out of steps may have up to 50 meV left. The size correction (after Kumagai and Oba) uses a static permittivity of 13.5 to 18.7 by axis. Of two sites it is on the one that is lowest at a charge of −1, by 0.49 eV in PBEsol. Its other charges were started only there, and on another site its levels may differ.", "Aligned by the mean electrostatic potential, HSE06's valence-band top lies 0.22 eV below r²SCAN+rVV10's, and its conduction-band bottom 0.19 eV above r²SCAN+rVV10's, whose gap is 0.77 eV with the supercell's settings. Unless it is said below, a deep level stays put while those edges move, so its depth changes by that edge's shift.", "At a charge of −1, it has 2 As at 2.68 Å, where As had 2 As at 2.47 to 2.52 Å. At a charge of 0, with one unpaired electron and 46% of the atoms' spin on one Sn, it has 2 As at 2.62 to 2.71 Å, where As had 2 As at 2.47 to 2.52 Å. At a charge of +1, it has 2 As at 2.58 to 2.67 Å, where As had 2 As at 2.47 to 2.52 Å.", "These energies put the crystal 7 meV per atom above its competing phases of other formulas, which is within the functional's error, so it is taken as level with them, which narrows the chemical potentials' range or fixes them.", "At a charge of −1 the defect can capture a hole from the valence-band top, which frees 0.72 eV. The atoms then move, by 2.1 amu^½ Å in mass-weighted distance, and give 0.18 eV to phonons, so the emission peaks at 0.55 eV. Of that relaxation, 0.09 eV is the correction for the cell's size, mostly for the ions' polarisation beyond it. The motion and its forces are only those within the cell. By the forces that set off that motion, the phonons' mean energy is 18 meV, and so the Huang–Rhys factor is 10. That makes the band 0.13 eV wide at half its height in the cold, and 0.23 eV at 300 K. The two states' parabolas cross 0.42 eV up, which is the classical barrier to capture without light. Any error in HSE06's gap passes into these energies. Stiff modes rule the phonons' mean energy, so the Huang–Rhys factor is a lower bound. In our tests in GaN, this method's emission peaks were 0.15 to 0.9 eV too low.", "The level (+1/0) lies inside r²SCAN's own valence band, and would leave the gap if it moved with that edge to HSE06's. Only the nearest neighbours are listed, so longer bonds may be left out.", "The remaining notes are on the crystal's structure and ground state.", "At its size, the gap in r²SCAN+rVV10 is typically 20 to 40% too narrow, by our tests, and can be under half the real one."]}, "run_times": {"this_property": ["Our DFT code, r²SCAN single point, 2 runs (14 atoms): 17 s (24 k-points) and 42 s (96 k-points) on 4 vCPUs (AMD EPYC).", "Our DFT code, r²SCAN single point with band energies (14 atoms, 48 k-points, bands at 88 k-points): 30 s on 16 vCPUs (AMD EPYC).", "Our DFT code, r²SCAN single point with band energies (14 atoms, 48 k-points, bands at 4 k-points): 28 s on 4 vCPUs (AMD EPYC).", "Our DFT code, HSE06 single point with band energies (14 atoms, 45 k-points, bands at 2 k-points): 4.7 min on 16 vCPUs (AMD EPYC).", "Our DFT code, r²SCAN single point with band energies (14 atoms, 75 k-points, bands at 4 k-points): 45 s on 4 vCPUs (Intel Xeon).", "Our DFT code, r²SCAN DFPT Γ-point phonons, permittivity and Born charges with their ground state (14 atoms, 48 k-points, further k-points of its own for the field's response): 2.4 min on 16 vCPUs (AMD EPYC).", "pydefect, finite-size charge corrections, 30 runs: 2 to 4 s each on 4 vCPUs (AMD EPYC), summing to 77 s.", "Its runs, timed or not, include those on the perfect crystal, and any on an element, but not those behind its hull of competing phases."]}}